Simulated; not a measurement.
{"formula": "LiPdGeO4", "space_group": "Imma", "property": "refractive index and optical absorption", "method": {"name": "r²SCAN by independent particles, moved to HSE06's gap, without excitons, local fields, phonons or spin–orbit coupling", "program": "dft", "known_error": "We have no test on magnets, and in our tests on 54 other crystals with direct gaps over 1.2 eV, it missed the refractive index measured below the gap by 3% on average."}, "notes": ["The onsets share the error of HSE06's gap. In our one test on a magnet of a 4d or 5d metal HSE06's gap was about 2 eV wider than the measured one, and in 44 magnetic insulators of 3d metals it missed by 0.7 eV on average.", "The remaining notes are on the crystal's structure and ground state.", "r²SCAN can choose the wrong magnetic order, or give one to a crystal that really has none."], "caution": "Some of these results are doubtful; see the notes after them.", "values": {"refractive_index_at_long_wavelengths": 2.3, "electronic_permittivity": 5.31, "refractive_index_at_589_nm": 2.62, "refractive_index_at_589_nm_by_polarisation": {"along a": 2.47, "along b": 2.59, "along c": 2.79}, "birefringence_at_long_wavelengths": 0.135, "birefringence_at_589_nm": 0.324, "abbe_number": null, "onset_of_direct_absorption_at_1_per_μm_eV": 2.31, "onset_above_band_gap_eV": 0.34, "onset_of_direct_absorption_at_10_per_μm_eV": 2.5, "direct_absorption_at_589_nm_per_μm": 0, "efficiency_of_an_ideal_solar_cell_0.5_μm_thick_by_direct_absorption_percent": 13.7}, "structure": {"cell": {"a": 5.684, "b": 5.929, "c": 8.916}, "sites": [["Li", "4e", 0, 0.25, 0.6166], ["Pd", "4a", 0, 0, 0], ["Ge", "4c", 0.25, 0.25, 0.25], ["O", "8h", 0, 0.035, 0.2538], ["O", "8i", 0.237, 0.25, 0.0352]], "relaxed_in": "r²SCAN", "starting_structure": "a calculated one from the Alexandria database"}, "ground_state": {"method": "r²SCAN", "program": "dft", "energy_above_hull_meV_per_atom": 43, "magnetic_order": "antiferromagnetic"}, "notes_on_the_results": {"notes": ["Every transition is moved up by 1.44 eV, which makes the least direct gap 2.23 eV, as in HSE06. The band gap in HSE06 is 1.97 eV, and without phonons nothing is absorbed between the two.", "The transition across r²SCAN's least direct gap is forbidden or nearly so: its Kane energy 2|p|²/m is under 0.01 eV. The first transition at that point whose mean Kane energy is 1 eV or more lies 2.12 eV higher.", "The polarisations' onsets lie close together: their spread, from where one reaches 1 per μm to where all do, is 0.02 eV.", "Up to 9 eV, the mean ε₂, smoothed by 0.1 eV, has peaks of 4.8 at 2.7 eV and 5.8 at 5.7 eV.", "The mean index rises by 0.5195 from 656 to 486 nm, for an Abbe number of 3.1, which doesn't count, since the crystal absorbs at or near those wavelengths.", "Sunlight (AM1.5G) offers 15.3 mA/cm² above the band gap of 1.97 eV, of which a film 500 nm thick on a mirror, with no reflection at its front, absorbs 9.0 by direct transitions. With only the radiative loss of a perfect absorber with that gap, a film's efficiency would be 13.7%. That is as uncertain as the absorption near the edge.", "The shift exceeds the gap that it corrects, so the strength of the absorption near the edge is uncertain. Where that absorption is strong, the index is uncertain too, even at long wavelengths. In a magnet one shift for all transitions is crude, and those within an ion's own shell, which colour many such crystals, are missing.", "HSE06 can hold up moments and open a false gap in a compound of a 4d or 5d metal that is really a metal, as many ruthenates and molybdates are.", "The remaining notes are on the crystal's structure and ground state.", "Without a U, the gap in r²SCAN of a compound with moments on an open d shell can be several times too narrow."]}, "run_times": {"this_property": ["HSE06 single point with band energies (28 atoms, 24 k-points, bands at 5 k-points, spin-polarised): 64 s on 16 vCPUs (Intel Xeon).", "r²SCAN single point with independent-particle optics (28 atoms, 150 k-points, 75-point k-mesh for the optics, 209 bands, k·p interpolation between the k-points, spin-polarised): 62 s on 16 vCPUs (Intel Xeon).", "r²SCAN single point with independent-particle optics (28 atoms, 150 k-points, 1 k-point for the optics, 55 empty bands, spin-polarised): 25 s on 16 vCPUs (AMD EPYC).", "Together these used 40 vCPU-minutes."]}}